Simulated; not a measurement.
{"defect": "Si in place of Al", "place": "2.9 Å from the electrode's outer plane at interface 1", "stack": "amorphous Al₂O₃ between TaN(001) electrodes with 4.8 more O per nm²", "series": ["Si in place of the oxide's cation, in a stack of amorphous Al₂O₃ between TaN(001) electrodes with 4.8 more O per nm², by its depth", "Impurities in place of the oxide's cation at interface 1, in a stack of amorphous Al₂O₃ between TaN(001) electrodes with 4.8 more O per nm², by the element", "Si in place of the oxide's cation at the interface, for amorphous Al₂O₃ between electrodes, by the electrode"], "model": "The clean cell has 327 atoms and an area of 126 Å², with sides of 11.2 and 11.2 Å. It repeats the electrode and the oxide with no vacuum, so it's a shorted capacitor with two interfaces, whose outer planes of metal are 19.5 Å apart. The electrode is 5 atomic planes of stoichiometric rock-salt TaN(001). It has r²SCAN's lattice. The oxide has 6 O atoms beyond its formula for each interface. So thin a glass lies partly in layers along the electrodes. In r²SCAN this glass's bands lie about 0.4 eV higher in its middle than near its faces, which a charged defect feels, and which the given edges average out. The learned potential PET-MAD melted the oxide and cooled it over 19 ps to its bulk's density, with springs that kept the electrode whole and the layers from mixing. r²SCAN took the lowest of 3 such stacks, tried 28 local disturbances on it (none of the last round lowered it by over 0.06 eV), and relaxed its atoms and period. It is one model, and a real interface has many structures. A barrier comes from a straight line through the oxide's inner potentials, extended towards the metal, though in a glass they can bend. ", "method": "Plane-wave PAW DFT, with waves that fade out about a cutoff of 510 eV and end at 561, a shifted 2×2×1 k-mesh and 0.2 eV of Gaussian smearing, extrapolated to none. The meta-GGA r²SCAN relaxed all the atoms. The screened hybrid HSE06, the meta-GGA LAK and the GGA PBEsol are single points on its structures. Each functional's last run had a search for lower electronic states, and a free spin unless a note says otherwise. A hybrid gives the oxide the widest gap of these, and is the least suited to the metal. The learned potential PET-MAD relaxed 15 starts at this site. r²SCAN relaxed 4 of the resulting forms. Before r²SCAN's lowest form was chosen, another learned potential relaxed 64 distortions of the best so far, and r²SCAN relaxed 1 of the new forms that it gave. The lattice is the clean stack's. Every formation energy includes r²SCAN's step to a 4×4×1 mesh, which is +0.03 eV. The oxide's band edges are its bulk's in the same functional, lined up by the potential at its inner atoms. A glass's lie in the tails of its bands. The cell is neutral, so any charge on the defect comes from the electrodes, whose Fermi level sets it. Every value is for this cell's 8.0 × 10¹³ defects per cm², with no correction to a lone defect. Inside the oxide that density favours smaller charges, lowers a positive defect's levels and raises a negative one's. No value has vibrations or temperature.", "known_errors": "Against 10 measured barriers for electrons, in stacks with stoichiometric interfaces, HSE06 was 1.34 eV off on average (42% of their size), mostly too low. That failed our check, as it did no better between like cases than predicting no change. Against 8 measured barriers for electrons, in stacks with oxidised interfaces, HSE06 was 0.80 eV off on average (25% of their size), mostly too low. That failed our check, as it did no better between like cases than predicting no change. A defect's shift of the barrier had the measured sign in 9 of 9 cases in HSE06, as a median over sites, though 7 of those medians were under 0.1 eV. No formation energy or size of a shift was checked. Where this model's barriers differ from a real gate's, a defect inside the oxide can take another charge there, and its energy differs by about its charge times that. In r²SCAN, doubling the cell's area (at one k-point) lowered the formation energies of charged defects inside the oxide by 0.07 to 0.21 eV in HfO₂ (four cases, averaging 3.5% of their mean size) and by 0.4 to 0.5 eV in SiO₂ (three, 23%). It moved two in amorphous Al₂O₃ by −0.1 and +0.7 eV, the second of which had rebuilt the small cell's glass, and two at an interface by up to 0.06 eV. A harder search, from other random starts, agreed within 0.02 eV in 22 of 23 sampled cases, and lowered one O vacancy in a glass by 1.4 eV (23%). Both used only PET-MAD. Further starts from another learned potential lowered 5 of 50 cases by over 0.1 eV, by a median of 0.4 eV (19%) and up to 4.8, and the method says whether this case had those. No search annealed, so a lower form can still be missed, above all in a glass.", "conventions": "A formation energy exchanges atoms with Si and fcc Al. A solid element has its r²SCAN structure and no spin, and a hybrid's energy for a metal is a doubtful zero. Edges and peaks count from the Fermi level, and the near atoms' places from the defect, with z rising through the oxide from interface 1 to 2. The barrier runs from the Fermi level to the oxide's conduction edge. The bands' shift fades towards a far electrode because the two are shorted. The barrier's shift follows that of the bands back to the nearer interface, and a positive one raises the electrode's effective work function. A peak is one in the density of Kohn–Sham states on the oxide's atoms near the defect, between −5 and +2.8 eV, and isn't a charge transition level. An orbital of both spins that lay wholly on those atoms would count as two states.", "the_site_in_the_clean_stack_in_r²SCAN": [{"atom": "Al303", "bonds_angstrom": ["O 1.77", "O 1.78", "O 1.81", "O 1.83"], "bader_charge": 2.57}], "formation_energy_eV": {"HSE06": 1.4, "LAK": 1.65, "r²SCAN": 1.54, "PBEsol": 1.35}, "shift_of_that_barrier_eV": {"HSE06": -0.34, "LAK": -0.34, "r²SCAN": -0.33, "PBEsol": -0.31}, "agreement_of_the_functionals": {"formation_energy": "the same sign in all, with a spread of 0.30 eV, or 20% of its mean size", "shift_of_the_barrier": "the same sign in all, with a spread of 0.03 eV, or 9% of its mean size"}, "relaxed_structure": {"r²SCAN": {"bonds_angstrom": {"Si328": {"O318": 1.62, "O143": 1.62, "O316": 1.69, "O206": 1.72}}, "broken_bonds_angstrom": {"O143–Al285": 2.59, "Al200–O318": 2.44}, "largest_move_of_a_host_atom_angstrom": {"within 5 Å": 0.29, "beyond": 0.27}, "near_atoms_angstrom": {"Si328": [0.0, 0.0, 0.0], "O318": [-0.59, -0.9], "O143": [-0.64, -1.13, 0.96], "O316": [-1.07, 1.03], "O206": [0.56, 1.04], "N121": [-0.72, -1.01, -2.75], "Al233": [-2.24, 2.07, 0.18], "Al132": [1.1, 2.75], "Al228": [0.39, 3.03, 0.6], "Al217": [-0.38, -3.05, 0.92], "O270": [-2.92, 0.74, 1.22], "O190": [-0.08, -3.12, -0.9], "O197": [1.57, -2.79, 0.95], "O238": [-2.91, -1.38, -0.93], "Ta124": [1.4, -0.58, -3.01], "Ta125": [-1.16, 1.04, -3.02], "O179": [-0.63, 0.37, 3.39]}}}, "other_minima_without_the_electronic_search": {"r²SCAN": [{"eV_higher": 0.45, "bonded_to": "three O and one N"}, {"eV_higher": 0.49, "bonded_to": "three O and one N"}, {"eV_higher": 0.91, "bonded_to": "three O and one N"}]}, "electrons": {"HSE06": {"those_edges_as_the_layer_of_defects_shifts_them_eV": {"valence": -4.01, "conduction": 1.43}, "peaks_that_it_adds_in_that_gap": "none found", "bader_electrons_gained_by_the_electrode": 0.42, "bader_charges": {"Si328": 3.28, "O318": -1.57, "O143": -1.67, "O316": -1.64, "O206": -1.72}, "their_changes_from_the_clean_stack": {"O318": 0.01, "O143": 0.03, "O316": -0.03, "O206": 0.0}, "spin_on_the_near_atoms_muB": 0.0, "shift_of_the_oxide's_bands_eV_by_distance_from_that_interface": {"5 Å": -0.17, "8 Å": -0.23, "10 Å": -0.2, "13 Å": -0.14, "16 Å": -0.11}}, "LAK": {"those_edges_as_the_layer_of_defects_shifts_them_eV": {"valence": -3.38, "conduction": 1.1}, "peaks_that_it_adds_in_that_gap": "none found", "bader_electrons_gained_by_the_electrode": 0.42, "bader_charges": {"Si328": 3.33, "O318": -1.59, "O143": -1.69, "O316": -1.66, "O206": -1.74}, "their_changes_from_the_clean_stack": {"O318": 0.0, "O143": 0.02, "O316": -0.04, "O206": 0.0}, "spin_on_the_near_atoms_muB": 0.0, "shift_of_the_oxide's_bands_eV_by_distance_from_that_interface": {"5 Å": -0.17, "8 Å": -0.23, "10 Å": -0.19, "13 Å": -0.13, "16 Å": -0.1}}, "r²SCAN": {"those_edges_as_the_layer_of_defects_shifts_them_eV": {"conduction": 1.12}, "peaks_that_it_adds_in_that_gap": "none found", "bader_electrons_gained_by_the_electrode": 0.4, "bader_charges": {"Si328": 3.3, "O318": -1.57, "O143": -1.67, "O316": -1.64, "O206": -1.73}, "their_changes_from_the_clean_stack": {"O318": 0.0, "O143": 0.02, "O316": -0.04, "O206": 0.0}, "spin_on_the_near_atoms_muB": 0.0, "shift_of_the_oxide's_bands_eV_by_distance_from_that_interface": {"5 Å": -0.16, "8 Å": -0.22, "10 Å": -0.19, "13 Å": -0.13, "16 Å": -0.1}}, "PBEsol": {"those_edges_as_the_layer_of_defects_shifts_them_eV": {"valence": -2.93, "conduction": 0.68}, "peaks_that_it_adds_in_that_gap": "none found", "bader_electrons_gained_by_the_electrode": 0.38, "bader_charges": {"Si328": 3.2, "O318": -1.51, "O143": -1.62, "O316": -1.59, "O206": -1.69}, "their_changes_from_the_clean_stack": {"O318": 0.01, "O143": 0.03, "O316": -0.03, "O206": 0.0}, "spin_on_the_near_atoms_muB": 0.0, "shift_of_the_oxide's_bands_eV_by_distance_from_that_interface": {"5 Å": -0.15, "8 Å": -0.21, "10 Å": -0.17, "13 Å": -0.12, "16 Å": -0.09}}}, "run_times": ["search of the defect's forms with the learned potential PET-MAD (327 atoms): 341 s on 16 vCPUs (AMD EPYC).", "relaxation with r²SCAN, 6 runs (327 atoms): 197 to 2,342 s each on 16 vCPUs (AMD EPYC, AMD EPYC 9R45, Intel Xeon, Intel Xeon 6975P-C).", "single point with r²SCAN, 3 runs (327 atoms): 277 to 877 s each on 32 vCPUs (AMD EPYC).", "relaxations with a learned potential, and not DFT (327 atoms): 18 s on one shared H100.", "single point with r²SCAN (327 atoms): 60 s on one H100.", "single point, with no result as it stopped with an error: 2 s on one H100.", "relaxation with r²SCAN (327 atoms): 30 s on one H100.", "single point with HSE06 (327 atoms): 200 s on one H200.", "single point with HSE06 (327 atoms): 290 s on one H100.", "single point with LAK (327 atoms): 797 s on 32 vCPUs (AMD EPYC).", "single point with LAK (327 atoms): 78 s on one H100.", "single point with PBEsol (327 atoms): 501 s on 32 vCPUs (AMD EPYC).", "single point with PBEsol (327 atoms): 46 s on one H100."]}